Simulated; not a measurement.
{"formula": "Zr8Sn2Sb", "space_group": "C2/m", "property": "orbital make-up of the electronic states", "method": {"name": "r²SCAN, with Löwdin's projections of the states", "program": "our DFT code", "known_error": "In our tests on 61 crystals, our DFT code and VASP agreed within 0.05 eV on a centre and 1 point on a share nine times in ten, but another choice of orbitals often changes a share by 10 to 60% of itself, and typically moves a centre by 0.1 eV, or by 0.3 for an early metal's d and 0.7 for a metal's p."}, "notes": ["Our DFT code projects the states on free atoms' orbitals, made orthogonal by Löwdin's method, and our own script averages over energy, so counts and shares are approximate.", "A shell's centre is the mean energy of the middle 80% of its filled states, over all its element's atoms, and its marks are the means around their 10% and 90% points. Its count includes its share of the bonds, so a formally empty shell has one too.", "Energies are from the Fermi level, and states are counted down to −17 eV. A shell may have gaps between its marks, so its centre is a mean and needn't be a level. Weight in a distant band can pull a mark far out, and the centre too.", "Densities of states are of both spins, and are converged to about 5%, except beside narrow peaks and in dips. Those at the Fermi level are averaged over about 0.1 eV, so beside a steep edge they take in its tail.", "The rest of the states lies in shells that aren't named, such as most elements' outer s, or in no orbital, as between the atoms. Most metals' empty p shells aren't projected on, so their neighbours' counts and shares take in part of that weight.", "These states are calculated without spin–orbit coupling, which would split Sb 5p and Sn 5p."], "structure": {"cell": {"a": 15.736, "b": 4.526, "c": 7.497, "beta": 111.68}, "sites": [["Zr", "4i", 0.0912, 0, 0.4438], ["Zr", "4i", 0.1785, 0, 0.916], ["Zr", "4i", 0.3521, 0, 0.7944], ["Zr", "4i", 0.4579, 0, 0.2498], ["Sn", "4i", 0.2863, 0, 0.3465], ["Sb", "2a", 0, 0, 0]], "relaxed_in": "r²SCAN", "starting_structure": "a calculated one from the Alexandria database"}, "values": {"filled_shells": {"Zr 4d": {"electrons_per_atom": 3.1, "centre_eV": -1.5, "lower_mark_eV": -4.2, "upper_mark_eV": -0.3}, "Sn 5s": {"electrons_per_atom": 1.3, "centre_eV": -8.03, "lower_mark_eV": -8.8, "upper_mark_eV": -5.5}, "Sn 5p": {"electrons_per_atom": 3.0, "centre_eV": -2.8, "lower_mark_eV": -4.4, "upper_mark_eV": -0.9}, "Sb 5s": {"electrons_per_atom": 1.5, "centre_eV": -10.45, "lower_mark_eV": -10.7, "upper_mark_eV": -8.8}, "Sb 5p": {"electrons_per_atom": 3.6, "centre_eV": -3.96, "lower_mark_eV": -4.9, "upper_mark_eV": -2.0}}, "states_at_the_fermi_level_per_eV_per_atom": 0.9, "mean_states_per_eV_per_atom_in_ranges_from_the_fermi_level": {"−1.5 to 0 eV": 1.07, "−0.3 to 0 eV": 1.04, "0 to 0.3 eV": 0.71, "0 to 1.5 eV": 0.82}, "shares_at_the_fermi_level_percent": {"Zr 4d": 86, "Sn 5p": 5, "Sb 5p": 1, "Sn 5s": 1, "the rest": 8}, "states_at_the_fermi_level_per_eV_per_atom_of_its_element": {"Zr 4d": 1.06, "Sn 5s": 0.026, "Sn 5p": 0.23, "Sb 5s": 0.011, "Sb 5p": 0.092}}, "ground_state": {"method": "r²SCAN", "program": "our DFT code", "energy_above_hull_meV_per_atom": 110, "magnetic_order": "none"}, "notes_on_the_results": {"notes": ["Within 1.5 eV of the Fermi level the density of states, per eV and atom and averaged over about 0.1 eV, is highest (1.24) at −1.05 eV. Within 1.5 eV of the Fermi level it is lowest (0.69) at +0.30 eV."]}, "run_times": {"this_property": ["Our DFT code, r²SCAN single point with density of states (11 atoms, 320 k-points, 2,250-point k-mesh for the density of states): 81 s on 16 vCPUs (AMD EPYC)."]}}